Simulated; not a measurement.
{"formula": "AgF", "space_group": "Pm-3m", "property": "Seebeck coefficient against doping and temperature", "of": {"carriers": "holes"}, "method": {"name": "Boltzmann equation at a constant relaxation time, on r²SCAN's bands with spin–orbit coupling", "program": "The DFT code and BoltzTraP2 26.3.1", "known_error": "In our tests on six undoped semimetals at 300 K, it had the wrong sign in four, and missed the measured coefficients by 9 to 177 μV/K. In later tests with the DFT code on ScAs and WSi₂, whose bands overlap by over 1 eV, it had the right signs, and missed their small coefficients by up to 7 μV/K. Our only test on a doped crystal whose bands overlap by over 0.1 eV in r²SCAN was Cu₃SbSe₄, which is really a semiconductor, and there it missed measured coefficients by up to 340 μV/K."}, "notes": ["BoltzTraP2 interpolated the bands from 182 k-points that symmetry leaves distinct, and misses further points near the edges by about 1 meV.", "Each mass is that of one parabolic band with as many holes and the same conductivity or Seebeck coefficient. Those are of the holes alone, and count the undoped crystal's own among them.", "While one sign of carrier conducts, the coefficient depends on how the relaxation time changes with energy, and not on its length. The second set of values has scattering in proportion to the density of states, which in doped crystals missed measurements by more, nearly always falling short, and sometimes had the wrong sign. Among undoped semimetals it had the measured sign in CoSi, NbP, NbAs, TaAs and ScAs, but on r²SCAN's bands not in Fe₂VAl.", "Doping only moves the Fermi level in the static crystal's bands, which is crude at 10²¹ per cm³. Phonon drag and polarons are left out, and whether the crystal can be so doped or so heated isn't calculated.", "The remaining notes are on the crystal's structure and ground state.", "r²SCAN puts Cu's and Ag's filled d levels too high, so such a compound's gap is typically 1 to 2 eV too narrow, and can close."], "caution": "Some of these results are doubtful; see the notes after them.", "values": {"net_doping_per_cm3": [1e+18, 1e+19, 1e+20, 1e+21], "seebeck_coefficient_microvolt_per_K": {"300 K": [-22, -18, 29, 135], "600 K": [-33, -31, -2, 157], "900 K": [-39, -38, -21, 124]}, "seebeck_coefficient_with_scattering_by_density_of_states_microvolt_per_K": {"300 K": [-73, -77, -110, -183], "600 K": [-64, -66, -78, -147], "900 K": [-62, -63, -69, -114]}, "conductivity_over_relaxation_time_1e18_per_ohm_m_s": {"300 K": [4.7, 4.7, 4.4, 10], "600 K": [9.1, 9.0, 8.4, 12], "900 K": [15, 14, 14, 15]}, "undoped_seebeck_coefficient_microvolt_per_K": {"300 K": -23, "600 K": -34, "900 K": -39}, "undoped_seebeck_coefficient_with_scattering_by_density_of_states_microvolt_per_K": {"300 K": -73, "600 K": -64, "900 K": -62}, "undoped_conductivity_over_relaxation_time_1e18_per_ohm_m_s": {"300 K": 4.7, "600 K": 9.1, "900 K": 15}, "undoped_carriers_of_each_sign_per_cm3": {"300 K": 5.2e+19, "600 K": 1e+20, "900 K": 1.7e+20}, "fermi_level_below_the_valence_band_top_eV": {"300 K": [-0.04, -0.03, -0.01, 0.06], "600 K": [-0.11, -0.11, -0.08, 0.01], "900 K": [-0.2, -0.2, -0.17, -0.05]}, "conductivity_mass_in_electron_masses": {"300 K": [3.2, 3.2, 3.2, 3.2], "600 K": [3.3, 3.3, 3.3, 3.3], "900 K": [3.6, 3.6, 3.6, 3.6]}, "seebeck_mass_in_electron_masses": {"300 K": [6.9, 6.9, 7.0, 7.5], "600 K": [8.0, 8.0, 8.0, 8.2], "900 K": [8.5, 8.5, 8.5, 8.6]}, "highest_power_factor_over_relaxation_time_1e10_W_per_m_K2_s": {"300 K": 19, "600 K": 29, "900 K": 22}, "doping_at_that_power_factor_per_cm3": {"300 K": 1e+21, "600 K": 1e+21, "900 K": 1e+21}, "seebeck_coefficient_at_that_power_factor_microvolt_per_K": {"300 K": 135, "600 K": 157, "900 K": 124}, "overlap_of_these_bands_eV": 0.11}, "structure": {"cell": {"a": 2.976}, "sites": [["Ag", "1a", 0, 0, 0], ["F", "1b", 0.5, 0.5, 0.5]], "relaxed_in": "r²SCAN", "starting_structure": "a calculated one from the Materials Cloud three-dimensional crystals database, as copied in the data set Massive Atomic Diversity"}, "ground_state": {"method": "r²SCAN", "program": "dft", "energy_above_hull_meV_per_atom": 14, "magnetic_order": "none"}, "notes_on_the_results": {"notes": ["The undoped crystal's own electrons and holes change the coefficient by 10 μV/K or more up to 10²¹ per cm³ at 300 K, up to 10²¹ at 600 K and up to 10²¹ at 900 K, and the second set's often at heavier doping and lower temperature too. Those values, of which some even have their sign reversed, hang on the overlap, and on giving electrons and holes the same relaxation time. r²SCAN can close a real gap. HSE06 gives these bands a gap of 1.18 eV.", "The bands have an overlap of 0.11 eV, against a gap or overlap of under 0.05 eV without spin–orbit coupling. A narrow gap or an overlap can change much with the method, and these results with it.", "Within 0.3 eV of their top, the valence bands have maxima at R (one valley), at R (one valley, shared by 2 bands, 0.04 eV lower) and at X (3 valleys, 0.26 eV lower). Valleys with a barrier of under 15 meV between them count as one.", "If the real crystal has a gap, even HSE06 may leave it too narrow or closed, since the structure was relaxed without one, which can move the bonds that set it.", "The undoped values hang on the overlap, and the coefficient above all on the assumption that electrons and holes have the same relaxation time.", "The highest power factor is sought among the dopings of 10¹⁷ to 10²¹ per cm³ that give the coefficient the carriers' own sign, and leave the Fermi level within 0.5 eV of the overlap. At 300, 600 and 900 K it is still rising at one of those limits.", "The remaining notes are on the crystal's structure and ground state.", "The crystal lies 14 meV per atom above another structure of this formula, one from our own calculations in space group P6_3/mmc."]}, "run_times": {"this_property": ["r²SCAN+SOC single point with band energies, 3 runs (2 atoms, 2,048 k-points): from 6 s (bands at 26 k-points) to 8 s (bands at 60 k-points) on 4 vCPUs (AMD EPYC), summing to 21 s.", "BoltzTraP2, band interpolation and Boltzmann transport (2 atoms, 6 bands, 182 irreducible k-points): 11 s on 4 vCPUs (AMD EPYC).", "BoltzTraP2, band interpolation and search for valleys (2 atoms, 6 bands, 182 irreducible k-points): 8 s on 4 vCPUs (AMD EPYC).", "Together these used 2.7 vCPU-minutes."]}}